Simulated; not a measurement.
{"formula": "CrAu8Al2", "space_group": "C2/m", "property": "electric field gradients and quadrupole couplings", "method": {"name": "r²SCAN", "program": "dft", "known_error": "These runs use the DFT code's usual PAW data, as the ground state did."}, "notes": ["The gradients are for atoms at rest. Vzz is the tensor's principal value of largest size. A coupling is the size of eQVzz/h, for the isotope's tabulated quadrupole moment Q (Stone, IAEA, INDC(NDS)-0833, 2021). A site's number counts its element's sites in the structure's order.", "Spin–orbit coupling is left out, which can move the gradients at and beside Au. In our tests it moved some heavy elements' by next to nothing, and Bi's in Bi₂Se₃ by over half.", "The gradients are those of the magnetic state, whose order, uneven filling of the orbitals or slight distortion can give a site a gradient or an asymmetry that the structure's symmetry forbids. Where it makes a site's atoms differ, the largest is given. An NQR line leaves out the hyperfine field of that order, which would split it.", "The remaining notes are on the crystal's structure and ground state.", "r²SCAN puts the magnetic metals Cr, Fe and Co too low in energy beside many of their compounds, so one that has been made can seem unstable, most of all where that element is among its competing phases.", "r²SCAN can give a metal moments that are too large, or that the real one lacks, and can choose the wrong order."], "caution": "Some of these results are doubtful; see the notes after them.", "structure": {"cell": {"a": 14.437, "b": 4.099, "c": 6.625, "beta": 109.46}, "sites": [["Cr", "2a", 0, 0, 0], ["Au", "4i", 0.1081, 0, 0.4631], ["Au", "4i", 0.177, 0, 0.923], ["Au", "4i", 0.3502, 0, 0.7864], ["Au", "4i", 0.4594, 0, 0.2692], ["Al", "4i", 0.2815, 0, 0.3394]], "relaxed_in": "r²SCAN", "starting_structure": "a calculated one from the Alexandria database"}, "values": {"sites": {"Cr": {"Vzz_1e21_V_per_m2": -1.17, "asymmetry": 0.0, "isotope": "53Cr", "quadrupole_coupling_size_MHz": 4.24, "highest_NQR_line_MHz": 2.12}, "Au1": {"Vzz_1e21_V_per_m2": 9.09, "asymmetry": 0.6, "Vzz_axis": "at 58° to its shortest bond (to Al)", "isotope": "197Au", "quadrupole_coupling_size_MHz": 120, "highest_NQR_line_MHz": 63.6}, "Au2": {"Vzz_1e21_V_per_m2": -1.38, "asymmetry": 0.63, "Vzz_axis": "at 18° to its shortest bond (to Al)", "isotope": "197Au", "quadrupole_coupling_size_MHz": 18.3, "highest_NQR_line_MHz": 9.73}, "Au3": {"Vzz_1e21_V_per_m2": 10.3, "asymmetry": 0.35, "Vzz_axis": "at 53° to its shortest bond (to Al)", "isotope": "197Au", "quadrupole_coupling_size_MHz": 136, "highest_NQR_line_MHz": 69.6}, "Au4": {"Vzz_1e21_V_per_m2": 3.07, "asymmetry": 0.41, "Vzz_axis": "at 42° to its shortest bond (to Al)", "isotope": "197Au", "quadrupole_coupling_size_MHz": 40.5, "highest_NQR_line_MHz": 20.8}, "Al": {"Vzz_1e21_V_per_m2": 1.31, "asymmetry": 0.29, "isotope": "27Al", "quadrupole_coupling_size_MHz": 4.66, "highest_NQR_line_MHz": 1.37}}}, "ground_state": {"method": "r²SCAN", "program": "dft", "energy_above_hull_meV_per_atom": 27, "magnetic_order": "ferromagnetic"}, "notes_on_the_results": {"notes": ["At Au2, a coarser mesh of k-points changes the gradient by 22%.", "At Au4, a coarser mesh of k-points changes the gradient by 10%.", "By Löwdin's projections in the DFT code, Au1's d orbitals hold 9.68 electrons, and dxy + dx²−y² − (dxz + dyz)/2 − dz² is −0.01, with z along the axis of Vzz; Au3's d orbitals hold 9.68 electrons, and dxy + dx²−y² − (dxz + dyz)/2 − dz² is −0.01, with z along the axis of Vzz; Au4's d orbitals hold 9.73 electrons, and dxy + dx²−y² − (dxz + dyz)/2 − dz² is 0.00, with z along the axis of Vzz. These counts move charge from anions to cations, so they compare only between sites with like neighbours, and to about 0.03 electron. A positive imbalance makes Vzz more positive, but uneven p orbitals, which aren't counted, often outweigh it.", "The gradient at Au1, Au2, Au3 and Au4 is less sure than the known error says. Those of linear gold(I) were 11 to 38% too small, and those of square-planar gold(III) up to 1.9 mm/s off, most of all where the measured one is near zero.", "At Cr and Al, a coarser mesh of k-points may change the gradient by up to a quarter, or by 0.04 × 10²¹ V/m² where it is small."]}, "run_times": {"this_property": ["r²SCAN single point with electric field gradients (11 atoms, 1,024 k-points, spin-polarised): 2.7 min on 16 vCPUs (Intel Xeon).", "r²SCAN single point with electric field gradients on a coarser k-mesh as a check (11 atoms, 512 k-points, spin-polarised): 82 s on 16 vCPUs (Intel Xeon).", "r²SCAN single point (11 atoms, 512 k-points, spin-polarised): 60 s on 16 vCPUs (AMD EPYC).", "Together these used 81 vCPU-minutes."]}}